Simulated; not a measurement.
{"formula": "In", "space_group": "R-3m", "property": "electric field gradients and quadrupole couplings", "method": {"name": "r²SCAN", "program": "dft", "known_error": "In our tests on 74 crystals, 83 quadrupole couplings of various elements lay typically 10% from the measured ones, and within 25% four times in five, though small ones can be far off."}, "notes": ["The gradients are for atoms at rest. Vzz is the tensor's principal value of largest size. A coupling is the size of eQVzz/h, for the isotope's tabulated quadrupole moment Q (Stone, IAEA, INDC(NDS)-0833, 2021). A site's number counts its element's sites in the structure's order.", "Spin–orbit coupling is left out, which can move the gradients at and beside In. In our tests it moved some heavy elements' by next to nothing, and Bi's in Bi₂Se₃ by over half."], "caution": "Some of these results are doubtful; see the notes after them.", "values": {"sites": {"In1": {"Vzz_1e21_V_per_m2": 0.69, "asymmetry": 0.0, "Vzz_axis": "along c", "isotope": "115In", "quadrupole_coupling_size_MHz": 12.9, "highest_NQR_line_MHz": 2.14}, "In2": {"Vzz_1e21_V_per_m2": -0.08, "asymmetry": 0.0, "Vzz_axis": "along c", "isotope": "115In", "quadrupole_coupling_size_MHz": 1.5, "highest_NQR_line_MHz": 0.25}}}, "structure": {"cell": {"a": 3.329, "c": 24.692}, "sites": [["In", "3a", 0, 0, 0], ["In", "6c", 0, 0, 0.222]], "relaxed_in": "r²SCAN", "starting_structure": "a calculated one from the Alexandria database"}, "ground_state": {"method": "r²SCAN", "program": "dft", "energy_above_hull_meV_per_atom": 9, "magnetic_order": "none"}, "notes_on_the_results": {"notes": ["At In2, a coarser mesh of k-points changes the gradient by 10%.", "By Löwdin's projections, In1's p orbital along the axis of Vzz holds 0.55 electrons, and the two across it 0.56 each on average; In2's p orbital along the axis of Vzz holds 0.56 electrons, and the two across it 0.56 each on average. These counts move charge from anions to cations, so they compare only between sites with like neighbours, and to about 0.03 electron. In our tests an imbalance of under 0.2 electron followed the gradient poorly.", "The remaining notes are on the crystal's structure and ground state.", "Another structure of this formula, a measured one (COD 2100456) in space group I4/mmm, lies 9 meV per atom below the crystal."]}, "run_times": {"this_property": ["r²SCAN single point with electric field gradients (3 atoms, 15,125 k-points): 15 s on 16 vCPUs (AMD EPYC).", "r²SCAN single point with electric field gradients (3 atoms, 5,776 k-points): 19 s on 4 vCPUs (AMD EPYC).", "r²SCAN single point (3 atoms, 3,200 k-points): 12 s on 4 vCPUs (AMD EPYC).", "Together these used 6.1 vCPU-minutes."]}}